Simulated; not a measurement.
{"formula": "Mn2TiSnO6", "space_group": "R3", "property": "spontaneous polarisation and its reversal", "method": {"name": "r²SCAN+U (U = 1.7 eV on Mn and 1.4 eV on Ti), by the Berry phase along a path from a relaxed non-polar structure, at 0 K", "program": "The DFT code, with our own scripts for that structure, the path, the branch and the barrier", "known_error": "In our tests on 22 ferroelectric phases, the polarisation at 0 K was typically 28% from the one measured at finite temperature and usually too high, by half or more in all five with barriers under 5 meV per atom. At worst it was 6.6 times the measured one in SrBi₂Ta₂O₉ and 3.5 times in Sn₂P₂S₆, or 1.9 and 2.3 times other published values, which we took up only after seeing those misses. No measurement tests the barrier or the field."}, "notes": ["The polarisation is the change from the reference, a non-polar structure halfway to the reversed crystal, on the one branch that the Berry phase follows over 6 points of a path from there to the crystal, which are interpolated and not relaxed. It is the charge that this route carries, and one that moves other atoms, or turns whole molecules, can give another size or the opposite sign.", "The reference was relaxed with its symmetry held, and is given with its own axes, origin and order of sites.", "The shifts of the crystal's sites run from the reference to the crystal, and are measured from the mean of the O atoms.", "The reference is the top of the path. Another route could be easier.", "The ideal field comes from the path's steepest slope of the energy against the polarisation, with the whole crystal turning over at once. Real crystals switch at far lower fields, by moving the walls between domains, if they don't break down first.", "Of five far references that were found, DFT was given only the two that a learned potential, PET-OMat, chose after relaxing each itself. No value here is the potential's.", "References were sought only in the crystal's primitive cell. An antipolar order that needs a larger cell wasn't tried, and could lie far lower, even below the crystal.", "Where a cation has a lone pair, as Pb, Bi and Sn can, r²SCAN can greatly overstate the polar distortion, as it did in PbTiO₃ and Sn₂P₂S₆.", "The values leave out spin–orbit coupling.", "The remaining notes are on the crystal's structure and ground state.", "In our tests on oxides of divalent Mn or Ni, the gap in r²SCAN with a U was mostly too narrow, by up to 1.8 eV.", "r²SCAN+U can choose the wrong magnetic order, or give one to a crystal that really has none."], "caution": "Some of these results are doubtful; see the notes after them.", "structure": {"cell": {"a": 5.305, "c": 13.85}, "sites": [["Mn", "3a", 0, 0, 0], ["Mn", "3a", 0, 0, 0.4954], ["Ti", "3a", 0, 0, 0.219], ["Sn", "3a", 0, 0, 0.7173], ["O", "9b", 0.0514, 0.7131, 0.2862], ["O", "9b", 0.058, 0.3586, 0.7883]], "relaxed_in": "r²SCAN+U (U = 1.7 eV on Mn and 1.4 eV on Ti)", "starting_structure": "a calculated one from the Alexandria database"}, "values": {"spontaneous_polarisation_μC_per_cm2": 63.0, "switching_barrier_upper_bound_meV_per_atom": 26.2, "polar_well_depth_upper_bound_meV_per_atom": 26.2, "ideal_switching_field_upper_bound_MV_per_cm": 16.4, "its_components_along_the_axes_μC_per_cm2": {"c": 63.0}, "quanta_between_branches_μC_per_cm2": {"c": 197}, "shifts_along_the_polarisation_Å": {"Mn1": 0.3, "Mn2": 0.91, "Ti": 0.21, "Sn": 0.19, "O1": -0.04, "O2": 0.04}, "reference_band_gap_eV": 2.45, "reference_energy_above_the_crystal_meV_per_atom": 26.2, "reference_structure": {"space_group": "R-3", "cell": {"a": 5.359, "c": 13.566}, "sites": [["Mn", "6c", 0, 0, 0.2255], ["Ti", "3a", 0, 0, 0], ["Sn", "3b", 0, 0, 0.5], ["O", "18f", 0.0174, 0.3911, 0.7521]]}}, "ground_state": {"method": "r²SCAN+U", "program": "dft", "energy_above_hull_meV_per_atom": 39, "magnetic_order": "ferrimagnetic"}, "notes_on_the_results": {"notes": ["The path has a gap at every point that was calculated.", "Another reference, in space group R32, lies 295 meV per atom above the crystal. Its unrelaxed path's barrier is 295 meV per atom. By that route the polarisation would be 134 μC/cm² along −c, since other atoms end in other places, and so more or less charge is carried across the crystal.", "The search went on to far references, which take a large shear, or a shift of over 1.2 Å for some atom or 0.56 Å as a root mean square. Their paths' values are printed only for comparison, since a real crystal may well not switch by so long a route.", "A far one, in space group C2/m, lies 341 meV per atom above the crystal. Its unrelaxed path's barrier is 341 meV per atom, and it carries 2.7 μC/cm².", "The remaining notes are on the crystal's structure and ground state.", "Its opposed Mn moments are equal, as in an antiferromagnet, and it counts as ferrimagnetic only because no symmetry relates their sites."]}, "run_times": {"this_property": ["r²SCAN+U relaxation, 7 runs (10 atoms, spin-polarised): from 9 s (162 k-points, 2 steps) to 36 s (100 k-points, 19 steps) on 16 vCPUs (AMD EPYC), summing to 1.8 min.", "r²SCAN+U single point, 3 runs (10 atoms, 7×7×7 k-mesh, spin-polarised): 30 to 37 s each on 4 vCPUs (Intel Xeon), summing to 98 s.", "r²SCAN+U single point (10 atoms, 320 k-points, spin-polarised): 10 s on 16 vCPUs (AMD EPYC).", "r²SCAN+U single point with band energies, 6 runs (10 atoms, spin-polarised): from 8 s (7×7×7 k-mesh, bands at 22 k-points) to 17 s (7×7×7 k-mesh, bands at 175 k-points) on 16 vCPUs (AMD EPYC), summing to 72 s.", "r²SCAN+U single point with band energies (10 atoms, 7×7×7 k-mesh, bands at 7 k-points, spin-polarised): 22 s on 4 vCPUs (AMD EPYC).", "r²SCAN+U single point with Berry-phase polarisation, 12 runs (10 atoms, 7×7×7 k-mesh, spin-polarised): 15 to 37 s each on 4 vCPUs, summing to 5.7 min.", "r²SCAN+U single point with Berry-phase polarisation, 9 runs (10 atoms, 7×7×7 k-mesh, spin-polarised): 11 to 27 s each on 16 vCPUs (AMD EPYC), summing to 3.2 min.", "The learned potential PET-OMat, screening of polarisation-switching paths (10 atoms, 5 paths): 18 s on 4 vCPUs (Intel Xeon).", "Together these used 2.2 vCPU-hours."]}}